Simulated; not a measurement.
{"formula": "NaRhSe2", "space_group": "P-3m1", "property": "relaxed structure and formation energy", "method": {"name": "r²SCAN", "program": "dft", "known_error": "On compounds other than oxides and halides in our tests, it missed measured formation enthalpies by 0.06 eV per atom and volumes by 1.6% on average. Its competing phases and elements may have used any of our builds. Put on one zero, their energies agreed within 0.13 meV per atom in nine of ten, but about one magnetic run in fifty ended in another state."}, "notes": ["A learned potential took the relaxation's first steps, and DFT finished it. No distortion of lower symmetry was looked for, except any that an order of spins or orbitals brings, so the crystal may be unstable against one.", "The hull is built from a list of measured and predicted phases of these elements, in the same method. Most of those were relaxed by a learned potential and then loosely by DFT, which in a few left the potential's cell as it was.", "In our tests the cohesive energies of 22 transition metals missed by 0.4 eV per atom on average, and a compound carries its elements' errors in proportion.", "The formation energy is relative to bcc Na, fcc Rh and trigonal Se.", "Our list of phases has no other structure of this formula, so none was compared."], "values": {"formation_energy_eV_per_atom": -0.854, "energy_above_hull_meV_per_atom": 0, "cohesive_energy_eV_per_atom": 3.75, "band_gap_eV": 0.9, "gap_is_direct": false, "least_direct_gap_eV": 1.08, "density_g_per_cm3": 5.77, "volume_Å3_per_atom": 20.4, "magnetic_order": "none", "dimensions_of_bonding": 3, "is_polar": false, "nearest_neighbours_Å": {"Rh–Se": 2.52, "Na–Se": 2.99}, "neighbours": {"Na": "6 Se at 2.99 Å [NaSe₆ octahedron, angles 79 to 101°]", "Rh": "6 Se at 2.52 Å [RhSe₆ octahedron, angles 83 to 97°]", "Se": "3 Rh at 2.52 Å and 3 Na at 2.99 Å"}, "shortest_distances_of_other_pairs_Å": {"Na–Rh": 3.3, "Na–Na": 3.78, "Rh–Rh": 3.78}, "lowest_mixture_of_other_formulas": [{"formula": "Rh3Se4", "space_group": "C2/m", "share_of_atoms": 0.404, "formation_energy_eV_per_atom": -0.495, "structure_is_by_analogy": true}, {"formula": "Na2Se", "space_group": "Fm-3m", "share_of_atoms": 0.346, "formation_energy_eV_per_atom": -1.266, "structure_is_from": "the Materials Project"}, {"formula": "NaRh4Se8", "space_group": "Cm", "share_of_atoms": 0.25, "formation_energy_eV_per_atom": -0.628, "structure_is_by_analogy": true}], "energy_above_that_mixture_meV_per_atom": -59}, "structure": {"cell": {"a": 3.781, "c": 6.592}, "sites": [["Na", "1a", 0, 0, 0], ["Rh", "1b", 0, 0, 0.5], ["Se", "2d", "1/3", "2/3", 0.3091]], "relaxed_in": "r²SCAN", "before_relaxation": {"source": "a calculated one, made by putting other elements into a structure from the Materials Project or the Crystallography Open Database and relaxing it with the learned potential PET-OMat", "space_group": "P-3m1", "cell": {"a": 3.842, "c": 6.572}, "sites": [["Na", "1a", 0, 0, 0], ["Rh", "1b", 0, 0, 0.5], ["Se", "2d", "1/3", "2/3", 0.3137]]}}, "notes_on_the_results": {"notes": ["Through its 6 Se, Na shares faces with 2 Rh, edges with 6 Na, and corners with 12 Rh. Through its 6 Se, Rh shares faces with 2 Na, edges with 6 Rh, and corners with 12 Na.", "The relaxed crystal is itself among the listed phases, one from Alexandria.", "No moments survive from a start with parallel spins.", "The band gap is indirect, from a point near k = (0.08, 0.08, 0.5) to a point near k = (0.27, 0, 0.32). The least direct gap lies at a point near k = (0.25, 0, 0.29). Here k is in the reciprocal axes of the conventional cell.", "At its size, the gap in r²SCAN is typically 20 to 40% too narrow, by our tests, and can be under half the real one."]}, "run_times": {"relaxation_and_ground_state": ["r²SCAN single point, 2 runs (4 atoms): 8 s (144 k-points, spin-polarised) and 8 s (576 k-points) on 4 vCPUs (Intel Xeon).", "r²SCAN relaxation (4 atoms, 144 k-points, 6 steps): 8 s on 4 vCPUs (Intel Xeon).", "r²SCAN single point with band energies, 3 runs (4 atoms, 320 k-points): from 5 s (bands at 25 k-points) to 10 s (bands at 162 k-points) on 4 vCPUs (Intel Xeon), summing to 21 s.", "Together these used 3.0 vCPU-minutes."]}}